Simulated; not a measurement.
{"formula": "CrP2O7", "space_group": "P-1", "property": "band gap", "method": {"name": "HSE06, without phonons or spin–orbit coupling", "program": "dft", "known_error": "In our tests on 44 magnetic insulators of 3d metals, HSE06 missed the measured gap, mostly an edge of absorption, by 0.7 eV on average, and was usually too wide."}, "notes": ["Whether the gap is direct is judged in the zone of the magnetic cell, which is twice as large as the crystal's primitive cell and folds its bands.", "Excitations within a partly filled d shell can absorb light far below this gap.", "The remaining notes are on the crystal's structure and ground state.", "r²SCAN+U can choose the wrong magnetic order, or give one to a crystal that really has none."], "caution": "The crystal's structure or ground state is in some doubt; see the notes after the results.", "values": {"band_gap_eV": 4.52, "gap_type": "indirect, but nearly direct", "least_direct_gap_eV": 4.54, "sizes_of_the_largest_moments_within_atomic_spheres_μB": {"Cr": 2.41}}, "structure": {"cell": {"a": 6.303, "b": 6.368, "c": 6.509, "alpha": 84.2, "beta": 67.7, "gamma": 88.56}, "sites": [["Cr", "2i", 0.1162, 0.3551, 0.2984], ["P", "2i", 0.1392, 0.8657, 0.1916], ["P", "2i", 0.3448, 0.6205, 0.8228], ["O", "2i", 0.0415, 0.67, 0.3557], ["O", "2i", 0.0562, 0.0835, 0.9077], ["O", "2i", 0.1905, 0.0511, 0.2867], ["O", "2i", 0.1908, 0.6946, 0.7017], ["O", "2i", 0.252, 0.4247, 0.9834], ["O", "2i", 0.3484, 0.8031, 0.9867], ["O", "2i", 0.4079, 0.3928, 0.331]], "relaxed_in": "r²SCAN+U (U = 1 eV on Cr)", "starting_structure": "a calculated one from the Alexandria database"}, "ground_state": {"method": "r²SCAN+U", "program": "dft", "energy_above_hull_meV_per_atom": 76, "band_gap_eV": 2.95, "magnetic_order": "antiferromagnetic"}, "notes_on_the_results": {"notes": ["The remaining notes are on the crystal's structure and ground state.", "Another structure of this formula, one from the Materials Project in space group P2_1, lies 53 meV per atom below the crystal."]}, "run_times": {"this_property": ["HSE06 single point with band energies (40 atoms, 18 k-points, bands at 7 k-points, spin-polarised): 2.7 min on 16 vCPUs (Intel Xeon)."]}}